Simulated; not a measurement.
{"formula": "Ag2NbF8", "space_group": "C2/m", "property": "magnetic ordering temperature, exchange couplings and magnons", "method": {"name": "r²SCAN linear response, with a classical Monte Carlo", "program": "The DFT code and UppASD 6.0.2"}, "notes": ["These values belong to the calculated collinear order, which may well not be the real one, and another order would have others.", "The spins are turned slightly, with all the electrons free to relax, and the energy is mapped on E = −Σ J e·e over pairs of unit vectors, so a positive J favours parallel spins.", "The model leaves out anisotropy, which can hold a collinear order against a small gain.", "The Curie–Weiss temperature is much rougher than an ordering temperature, and can have the wrong sign where couplings compete.", "A coupling's neighbours are the number of such pairs that an atom of its first site has, on average.", "An element's sites are numbered as they come in the structure.", "The remaining notes are on the crystal's structure and ground state.", "Without a U, r²SCAN+rVV10 can turn an insulating oxide or halide with moments into a metal.", "r²SCAN+rVV10 can give a metal moments that are too large, or that the real one lacks, and can choose the wrong order."], "caution": "Some of these results are doubtful; see the notes after them.", "values": {"curie_temperature_K": null, "mean_field_temperature_K": 207, "curie_weiss_temperature_K": 206, "model_keeps_the_order": false, "magnon_bandwidth_meV": null, "mean_spins_with_what_they_induce_μB": {"Ag": 0.5}, "chief_couplings": [{"pair": "Ag–Ag", "distance_Å": 3.32, "neighbours": 1, "J_meV": 4.5}, {"pair": "Ag–Ag", "distance_Å": 3.38, "neighbours": 1, "J_meV": 6.5}, {"pair": "Ag–Ag", "distance_Å": 4.45, "neighbours": 2, "J_meV": 25.9}, {"pair": "Ag–Ag", "distance_Å": 8.14, "neighbours": 1, "J_meV": 0.2}, {"pair": "Ag–Ag", "distance_Å": 8.14, "neighbours": 2, "J_meV": 0.0}, {"pair": "Ag–Ag", "distance_Å": 8.9, "neighbours": 2, "J_meV": -4.1}, {"pair": "Ag–Ag", "distance_Å": 11.44, "neighbours": 1, "J_meV": -2.0}]}, "structure": {"cell": {"a": 9.526, "b": 7.66, "c": 4.448, "beta": 104.84}, "sites": [["Ag", "4i", 0.3638, 0, 0.6803], ["Nb", "2a", 0, 0, 0], ["F", "4i", 0.1262, 0, 0.7317], ["F", "4i", 0.3923, 0, 0.2004], ["F", "8j", 0.1188, 0.1778, 0.2365]], "relaxed_in": "r²SCAN+rVV10", "starting_structure": "a calculated one from the Alexandria database"}, "ground_state": {"method": "r²SCAN+rVV10", "program": "dft", "energy_above_hull_meV_per_atom": 41, "magnetic_order": "ferromagnetic", "kind_of_order_is_decided_in_this_method": false}, "notes_on_the_results": {"notes": ["An oxide or a halide without a gap is often a false metal, whose couplings can be far from the real crystal's.", "In this calculation it is a metal. The moment on F2 (0.16 μB) counts as induced, and not as a spin. Induced moments are by Hirshfeld's partitioning. Divalent silver is like divalent copper, for which KCuF₃ came out over four times too warm, and it has hardly been tested here.", "All of one atom's couplings add up to: Ag +53.2 meV. The model fades them out between 12 and 24 Å, and each sum is of the faded ones, though the chief couplings are given whole.", "Cooled in UppASD, the model ends in a spiral or canted state, 0.20 meV per spin below this order. That gain is 0.7% of the cooled state's energy. In that state the Ag–Ag pairs at 6.70 Å that are parallel in this order have a mean cosine of −1.00, and the Ag–Ag pairs at 11.27 Å that are parallel in this order have a mean cosine of −1.00.", "In a classical Monte Carlo (UppASD) the cooled state orders at 16 K, against 207 K in mean field. Since that state isn't the collinear order that was calculated, only the mean-field figure, which is nearly the same for both, is given as a value. Its couplings of over a twentieth of the strongest join the spins only into chains. The Monte Carlo's figure then rests on what little holds the order together, and on the shape of the sample that was simulated, so it isn't given as a value. Whether and where the real crystal orders would also depend on quantum fluctuations and on the anisotropy, which is left out.", "The response is on a k-mesh of 660 points, with a smearing of 0.1 eV.", "A metal's distant couplings converge slowly. In our test on 142 metals of up to 16 atoms, by the force theorem, a k-mesh 1.5 times as fine, with the couplings faded out by 36 Å, changed the mean-field temperature by a median 1%. It changed those stiffnesses and magnon speeds that we would give as values by a median 3%, and one in ten by over 14%, and it reversed the order's stability against small turns in 9 of the metals.", "The remaining notes are on the crystal's structure and ground state.", "The magnetic order is undecided, since the lowest states are too close to rank with confidence.", "The ground state's Fermi level lies about 0.5 eV below a gap of about 2.0 eV, with 1 hole between them for every 11 atoms."]}, "run_times": {"this_property": ["r²SCAN single point (11 atoms, 108 k-points, spin-polarised, light settings): 15 s on 4 vCPUs (AMD EPYC).", "r²SCAN single point with exchange couplings (11 atoms, 660 k-points, spin-polarised): 4.2 min on 8 vCPUs (Intel Xeon).", "UppASD, classical Heisenberg Monte Carlo temperature scan with the model's ground state (2 spins and 738 couplings per cell, supercells of some thousands of spins): 3.6 min on 2 vCPUs (AMD EPYC).", "Together these used 41 vCPU-minutes."]}}